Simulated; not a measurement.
{"formula": "CaNb2O6", "space_group": "Pbcn", "property": "the gap in a hybrid made for molecules, with unscreened exchange at long range", "method": {"name": "a long-range corrected hybrid, starting from the crystal as relaxed in r²SCAN", "program": "dft", "settings": {"hybrid": "CAM-B3LYP"}, "run_in": "CAM-B3LYP", "as_run": ["The DFT code calculated the crystal as relaxed in r²SCAN, with no atom moved, in CAM-B3LYP, which has 19% exact exchange at short range and 65% at long range, with parameters fitted to molecules."], "in_general": "CAM-B3LYP (Yanai et al., 2004) and LC-ωPBE (Vydrov and Scuseria, 2006) lack a crystal's screening. Spin–orbit coupling and zero-point motion are left out. Allowing for those, in our tests CAM-B3LYP's gaps were 1 to 3 eV too wide in semiconductors and main-group oxides, and LC-ωPBE's 4 to 5, reaching 5 and 7 with partly filled d shells. CAM-B3LYP was within about 1 eV in alkali halides and alkaline-earth fluorides. The DFT code gives the levels and the moments. Our own scripts find the band edges, taking levels between the k-mesh's points from a like hybrid of shorter range."}, "notes": ["The DFT code calculated the crystal as relaxed in r²SCAN, with no atom moved, in CAM-B3LYP, which has 19% exact exchange at short range and 65% at long range, with parameters fitted to molecules."], "structure": {"cell": {"a": 15.001, "b": 5.784, "c": 5.218}, "sites": [["Ca", "4c", 0, 0.2221, 0.25], ["Nb", "8d", 0.1651, 0.3138, 0.7009], ["O", "8d", 0.0884, 0.0986, 0.5954], ["O", "8d", 0.0997, 0.4304, 0.9916], ["O", "8d", 0.243, 0.3599, 0.3766]], "relaxed_in": "r²SCAN", "starting_structure": "a measured one from the Crystallography Open Database"}, "values": {"band_gap_by_CAM-B3LYP_in_eV": 8.58}, "notes_on_the_results": {"notes": ["Band gap (CAM-B3LYP): 8.58 eV, indirect, from a point near k = (0, 0, 0.32) to Γ. The least direct gap is 8.63 eV, at Γ. r²SCAN's own gap is 4.22 eV, and its least direct gap is 4.31 eV. Here k is in the reciprocal axes of the conventional cell."]}, "run_times": {"this_calculation": ["CAM-B3LYP single point (36 atoms, 12 k-points): 2.0 min on 16 vCPUs (AMD EPYC).", "The DFT code, double-range-separated hybrid single point with band energies (36 atoms, 12 k-points, bands at 7 k-points): 2.5 min on 16 vCPUs (AMD EPYC).", "Together these used 71 vCPU-minutes."]}}